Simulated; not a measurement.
{"formula": "NaBaCoF6", "space_group": "P2_1/c", "property": "magnetic ground state among collinear orders", "method": {"name": "r²SCAN+U (U = 2.3 eV on Co)", "program": "dft", "known_error": "On oxides and halides with a U in our tests, it told rightly whether a magnet has a net moment or is an antiferromagnet in 158 of 184, missed measured ordered moments by 0.3 μB on average, and gave an order to 10 of 11 that really have none. Its competing phases and elements may have used any of our builds. Put on one zero, their energies agreed within 0.13 meV per atom in nine of ten, but about one magnetic run in fifty ended in another state."}, "notes": ["The moments are spins alone, and a site's is that within a sphere whose radius is about 0.4 of its atom's shortest bond.", "A label such as F1 counts that element's sites, in the structure's order.", "In our tests on five chlorides and bromides, the gap in r²SCAN with a U was up to 1.5 eV too narrow. We have tested no fluoride, whose gap may be several eV too narrow."], "caution": "Some of these results are doubtful; see the notes after them.", "values": {"magnetic_order": "antiferromagnetic", "kind_of_order_is_decided_in_this_method": true, "net_moment_μB_per_formula_unit": 0.0, "site_moments_μB": {"Co": [3.11, -3.11], "F1": [0.07, -0.07], "F2": [0.13, -0.13], "F3": [0.08, -0.08], "F4": [0.1, -0.1], "F5": [0.16, -0.16], "F6": [0.09, -0.09]}, "list_of_orders": [{"order": "the ground state's order (spins opposed in none of the Co–Co pairs at 5.43 Å, all at 5.64 Å and all at 5.69 Å)", "energy_meV_per_magnetic_atom": -0.7}, {"order": "spins opposed in none of the Co–Co pairs at 5.43 Å, none at 5.64 Å and all at 5.69 Å", "energy_meV_per_magnetic_atom": -0.5}, {"order": "spins opposed in all of the Co–Co pairs at 5.43 Å, none at 5.64 Å and 1/3 at 5.69 Å", "energy_meV_per_magnetic_atom": -0.5}, {"order": "spins opposed in none of the Co–Co pairs at 5.43 Å, all at 5.64 Å and none at 5.69 Å", "energy_meV_per_magnetic_atom": -0.1}, {"order": "parallel spins", "energy_meV_per_magnetic_atom": 0}]}, "structure": {"cell": {"a": 5.433, "b": 10.761, "c": 9.13, "beta": 90.22}, "sites": [["Na", "4e", 0.2484, 0.0475, 0.1432], ["Ba", "4e", 0.1689, 0.6846, 0.0391], ["Co", "4e", 0.2529, 0.0963, 0.7489], ["F", "4e", 0.042, 0.5192, 0.8408], ["F", "4e", 0.0799, 0.0992, 0.9262], ["F", "4e", 0.0995, 0.239, 0.2141], ["F", "4e", 0.3623, 0.5731, 0.2807], ["F", "4e", 0.3815, 0.1112, 0.563], ["F", "4e", 0.4519, 0.648, 0.653]], "relaxed_in": "r²SCAN+U (U = 2.3 eV on Co)", "starting_structure": "a guess, made by putting other elements into another crystal's structure, and relaxing or resizing it with learned potentials"}, "ground_state": {"method": "r²SCAN+U", "program": "dft", "energy_above_hull_meV_per_atom": 4}, "notes_on_the_results": {"notes": ["By their coarse meshes of k-points, the list's energies can be several meV off.", "The lowest orders that were compared lie within 1 meV per magnetic atom of each other, so in this method the crystal would order only below about 10 K, if at all, unless other pairs of spins couple more strongly.", "Spins are parallel out to 5.43 Å, and opposed in all of the Co–Co pairs at 5.64 Å and in all at 5.69 Å. The spins form alternating (001) layers, 4.6 Å apart.", "This is the lowest state found from 12 collinear starts. The list's distances and energies, per Co, are from rougher runs with fewer k-points, on one structure close to the final one. With the two compared states relaxed and with the full k-points, this state lies 0.7 meV per Co below parallel spins. The list leaves out further states, from −0.1 up.", "The electrons with a U may settle in several states, and this is the lowest that a search found in this cell."]}}